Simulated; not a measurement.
{"formula": "BaHfN2", "space_group": "P4/nmm", "property": "point defect", "of": {"defect": "Hf vacancy"}, "method": {"name": "r²SCAN supercell at one k-point, searched from several starting structures in PBEsol, corrected for its size, and set against HSE06's band edges", "program": "VASP 6.6.1, with our DFT code for the band edges and the permittivity, our DFT code for the search for higher spins, and pydefect 0.10.1 for the correction", "known_error": "This sort of defect wasn't checked systematically, but donors' levels deeper than 0.1 eV were 0.4 eV from measured ones on average, and anion vacancies' 0.6 eV; formation energies were 0.5 eV off for Schottky and Frenkel pairs, nearly all in halides, and a like calculation of neutral oxygen vacancies was 0.8 eV off."}, "notes": ["Charges from +4 to −4 were calculated, in a supercell of 64 atoms whose images lie 11.7 Å apart. There, at one mean-value k-point, away from Γ, VASP relaxed 48 defect structures with PBEsol, and then, with r²SCAN, the best at each charge that the defect held. A relaxation stops, often at its first step in the second functional, once it is predicted to gain under 4 meV more in the first or 8 meV in the second, and that gain is counted. One that runs out of steps may have up to 50 meV left. The size correction (after Kumagai and Oba) uses a static permittivity of 20 to 31 by axis.", "At a charge of −2 or above, the vacancy's holes can bond the anions around it in many ways. So further starting structures brought those anions together, or moved one towards the empty site. The most promising new structures, if any, were also relaxed in r²SCAN, and count where it finds them clearly lower. A still lower one isn't ruled out.", "N₂ is taken as no richer than at 1000 K and 1 bar, and all else is at 0 K.", "The remaining notes are on the crystal's structure and ground state.", "The gap in r²SCAN is typically 20 to 30% too narrow, by our tests."], "structure": {"origin_choice": 2, "cell": {"a": 4.132, "c": 8.394}, "sites": [["Ba", "2c", 0.25, 0.25, 0.3486], ["Hf", "2c", 0.25, 0.25, 0.9145], ["N", "2a", 0.75, 0.25, 0], ["N", "2c", 0.25, 0.25, 0.679]], "relaxed_in": "r²SCAN", "starting_structure": "a calculated one from the Materials Project"}, "values": {"host_band_gap_eV": 2.29, "stable_charges": null, "transition_levels": [{"charges": "+2/+1", "above_valence_band_eV": null, "below_conduction_band_eV": null}, {"charges": "+1/0", "above_valence_band_eV": null, "below_conduction_band_eV": null}, {"charges": "0/-3", "above_valence_band_eV": 1.17, "below_conduction_band_eV": 1.12}, {"charges": "-3/-4", "above_valence_band_eV": 1.66, "below_conduction_band_eV": 0.63}], "formation_energy_with_fermi_level_at_valence_band_top_eV": {"+4": 4.61, "+2": 3.85, "+1": null, "0": 5.15, "-1": 6.52, "-3": 8.66, "-4": 10.32}, "formation_energy_with_fermi_level_in_mid_gap_eV": 5.15, "growth_for_these_energies": {"favours_the_defect": "most", "chemical_potentials_from_elements_at_0_K_eV": {"Hf": -3.86}, "in_equilibrium_with": ["N₂ gas at 1000 K and 1 bar", "solid Ba₅Hf₂N₆ (structure by analogy)"]}, "opposite_growth": {"chemical_potentials_from_elements_at_0_K_eV": {"Hf": -1.37}, "in_equilibrium_with": ["elemental Ba", "solid HfN from OQMD"], "adds_to_formation_energy_eV": 2.49}, "unpaired_electrons": {"+2": 0, "+1": 1, "0": 2, "-3": 1, "-4": 0}, "capture_of_a_carrier": {"charge_before": -1, "captures": "hole", "zero_phonon_line_eV": 1.37, "relaxation_energy_eV": 0.62, "mean_phonon_energy_meV": 78, "huang_rhys_factor": null, "classical_barrier_to_nonradiative_capture_eV": 0.23, "emission_peak_if_radiative_eV": 0.75, "emission_width_at_300_K_eV": 0.54}}, "ground_state": {"method": "r²SCAN", "program": "our DFT code", "energy_above_hull_meV_per_atom": 0, "magnetic_order": "none"}, "notes_on_the_results": {"notes": ["Aligned by the mean electrostatic potential, HSE06's valence-band top lies 0.46 eV below r²SCAN's, and its conduction-band bottom 0.12 eV above r²SCAN's, whose gap is 1.70 eV with the supercell's settings. These values leave out spin–orbit coupling, which narrows the ground state's gap by 0.07 eV. Unless it is said below, a deep level stays put while those edges move, so its depth changes by that edge's shift.", "The level (0/−3) takes more than one electron at once, but the energy at a charge of −2 isn't settled, so a negative U isn't shown.", "At a charge of −4, its 5 nearest N (at first 1.98 to 2.19 Å away) move by 0.3 to 0.6 Å outwards. At a charge of −3, with one unpaired electron and 81% of the atoms' spin on one N, its 5 nearest N (at first 1.98 to 2.19 Å away) move by 0.3 to 0.6 Å outwards. At a charge of 0, with two unpaired electrons and 73% of the atoms' spin on two N, one N atom nearby moves 2.4 Å, into the empty site, and then has 1 N at 1.30 Å. At a charge of +1, with one unpaired electron and 72% of the atoms' spin on two N, one N atom nearby moves 2.2 Å, and then has 1 N at 1.21 Å. At a charge of +2, one N atom nearby moves 2.2 Å, into the empty site, and then has 2 N at 1.36 Å.", "At a charge of +4 it or the atoms near it can rearrange, but the best such structure that was found seems to miss being stable by 0.76 eV (which isn't settled) where it comes nearest: one N atom nearby moves 2.6 Å, into the empty site, and then has 2 N at 1.38 Å, while one other N atom moves 1.4 Å towards the site, and 4 atoms have between them formed 3 N–N bonds of 1.37 Å.", "Where a closed shell's last filled and first empty orbitals lay close in energy and were at least partly localised, our DFT code relaxed it in r²SCAN both without spin and as a triplet. For the charge of 0, where they lay 0.51 eV apart, the triplet was then relaxed in VASP too, and there it lies 0.28 eV lower than the closed shell, and so takes its place. No state with opposed spins and no net moment was sought.", "At a charge of −1 the defect can capture a hole from the valence-band top, which frees 1.37 eV. The atoms then move, and give 0.62 eV to phonons, so the emission peaks at 0.75 eV. Of that relaxation, 0.19 eV is the correction for the cell's size, mostly for the ions' polarisation beyond it. The motion and its forces are only those within the cell. By the forces that set off that motion, the phonons' mean energy is 78 meV, and so the Huang–Rhys factor is 7.9. That makes the band 0.52 eV wide at half its height in the cold, and 0.54 eV at 300 K. The two states' parabolas cross 0.23 eV up, which is the classical barrier to capture without light. Any error in HSE06's gap passes into these energies. This capture is at the level (0/−1), 1.37 eV above the valence-band top and 0.92 eV below the conduction-band bottom. That isn't among the levels above, since the state at a charge of −1 seems to miss being stable by 0.20 eV (which isn't settled) where it comes nearest. In that state, with one unpaired electron and 69% of the atoms' spin on two N, one N atom nearby moves 2.6 Å, into the empty site, and then has 1 N at 1.39 Å. Stiff modes rule the phonons' mean energy, and far softer ones may rule the atoms' motion, so that Huang–Rhys factor can't be trusted. In our tests in GaN, this method's emission peaks were 0.15 to 0.9 eV too low.", "This method gives each carrier all of its band edge's move from r²SCAN to HSE06, or none of it, though a carrier may really take a part. Carriers that several atoms near the defect share are given none, which may leave the calculated state too low at a charge of +3, +2, +1 and −2. Carriers in a wide orbital are given all of it, which raises the calculated state by 0.5 eV at a charge of +3, and may be too much. So the energy at a charge of +3, +1 or −2 turns on that, and isn't settled. That leaves the list of stable charges and the levels (+2/+1) and (+1/0) unsettled.", "These numbers aren't settled, and are only for information. The charges that came out stable are +2, +1, 0, −3 and −4. With the Fermi level at the valence-band top, the formation energy came out at 4.17 eV at a charge of +3, 4.40 eV at +1 and 7.88 eV at −2. Counted from the valence-band top, the runs put the level (+2/+1) at 0.55 eV and the level (+1/0) at 0.75 eV.", "The size correction reaches 1.8 eV, so the energy at a charge of −4 is less sure. Each charge's spin was chosen at a k-point that splits degenerate levels, and in PBEsol unless another came close there or a triplet was run as above, so a higher one may be the true one. Only the nearest neighbours are listed, so longer bonds may be left out."]}, "run_times": {"this_property": ["Our DFT code, r²SCAN single point (8 atoms, 64 k-points): 10 s on 4 vCPUs (Intel Xeon Platinum 8488C).", "Our DFT code, HSE06 single point with band energies (8 atoms, 64 k-points, bands at 1 k-point): 25 s on 16 vCPUs (AMD EPYC).", "Our DFT code, r²SCAN single point with band energies (8 atoms, 128 k-points, bands at 4 k-points): 8 s on 4 vCPUs (AMD EPYC).", "Our DFT code, r²SCAN DFPT Γ-point phonons, permittivity and Born charges with their ground state (8 atoms, 100 k-points, further k-points of its own for the field's response): 25 s on 16 vCPUs (AMD EPYC).", "pydefect, finite-size charge corrections, 49 runs: 2 to 4 s each on 4 vCPUs, summing to 2.0 min.", "Our DFT code, r²SCAN relaxation of a supercell's atoms, to compare its spins, 2 runs (63 atoms, 1 k-point): 6.2 min (4 steps) and 29 min (spin-polarised, 11 steps) on 4 vCPUs (Intel Xeon).", "Its runs, timed or not, include those on the perfect crystal, and any on an element, but not those behind its hull of competing phases."]}}